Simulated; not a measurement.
{"fragment": "Cl", "formula": "Cl", "covered_by": "C*, 12 in the cell, or 8.6 a nm²", "face": "Al₃Ti(110)", "about": "Part of a network of reactions for the thermal atomic layer deposition of Al3Ti on itself. The slab was cut from the crystal at rev-vdW-DF2's lattice (a = 3.833, c = 8.610 Å), and is 8.1 Å thick, with its lowest 57% of atoms held and Al outermost. In rev-vdW-DF2 it had the lowest surface energy of 23 endings of 9 low-index faces that aren't polar, each in its smallest cell, at chemical potentials midway between those of the film's equilibria with its two neighbouring solids. In rev-vdW-DF2's tests of this slab with Cl, CO and an adatom, a finer k-mesh than the energies' moved an energy of adsorption by up to 0.03 eV (1.9%), a wider cell (where the site was the same) by 0.007 eV (0.5%), and more held layers by 0.07 eV (4.5%), where the percentages are of those energies' mean size.", "method": "Plane-wave PAW DFT in our DFT code. rev-vdW-DF2 made the structures and vibrations, from starts that learned potentials proposed, and r²SCAN+rVV10, optB88-vdW and RPBE are single points on those structures. optB88-vdW is close kin to rev-vdW-DF2, so their agreement shows little. RPBE has no dispersion, so it binds large fragments too weakly, to the slab and to each other. A star marks what is adsorbed. Energies are electronic, with no zero-point energy unless they say so. PET-MAD ran with D3 dispersion. The slab is Al66Ti18, with its lowest 48 atoms held, in a cell of 1.40 nm² by 25 Å, with a dipole correction. Its k-mesh is 2×2 shifted for structures and 3×3 shifted for energies, which are extrapolated from a Gaussian smearing of 0.2 eV. Each energy had a search for lower electronic states. rev-vdW-DF2's also tested for a magnet, and the other methods have spin only where it found one. In a bond or a structure the slab's atoms are marked (s) and the layer's (l), and z is from the slab's highest atom under the layer alone. Atoms count as bonded within 1.22 times the sum of their covalent radii plus 0.1 Å, and hollows of different stacking aren't told apart. Wavenumbers are with the slab held still, so by the reduced mass the stretch of a bond to one of its atoms is too low, by up to about half where that atom is much the lighter. The layer is held still too, so the stretch of a heavy atom's bond to one of its light atoms can be several times too low. The layer's copies are spectators, and whatever the equation names is added to them. Every structure has that same count, which stay whole on the slab but are arranged anew, and its energy is taken against the layer alone, as its own search arranged it, which needn't be the lowest way. What is added can squeeze the spectators into the rest of a small cell, which can cost more than on a wide face at this coverage. Only a metal atom that is added, bare or in a complex, may bond to spectators, and not if one of its ligands is their like. Any other bond to one counts as another species, and so as another step. Whether such a layer would form, or last at a process's temperature, isn't tested here.", "the_layer_alone_in_rev-vdW-DF2": {"copies_by_their_bonds": {"C to 4 Al and 1 Ti": 6, "C to 4 Al and 2 Ti": 3, "C to 3 Al and 1 Ti": 2, "C to 3 Al and 2 Ti": 1}, "copies_under_a_slab_atom": 6, "it_rebuilds_the_face": "It moves atoms of the slab by up to about 1.6 Å."}, "known_errors": ["Against 9 binding energies of H, O and small molecules on Ru, Rh and Ir, derived from measurements, the mean absolute error was 0.33 eV (29% of the mean size) in rev-vdW-DF2, 0.49 (43%) in r²SCAN+rVV10, 0.33 (29%) in optB88-vdW and 0.29 (25%) in RPBE. In rev-vdW-DF2, all of them were too strong. RPBE's error is mostly that of NH₃ and two alkanes, which it binds too weakly or not at all. In rev-vdW-DF2, 7 differences between them of over 0.2 eV (0.61 on average) were 25% off, and 100% had the right sign. So rev-vdW-DF2 missed our pass mark (0.2 eV and 25%, with differences under 50% off and 85% right in sign). Trends between faces are barely tested. No measured case had a halogen, a precursor or a large ligand, or was on Mo or a compound.", "That check is of clean faces. Among spectators only two values were checked, water's binding among O on Ru and CO's barrier to burning among O on Rh (with 0.44 of a layer, against the measured 0.5), and the mean absolute error was 0.18 eV (20% of the mean size) in rev-vdW-DF2, 0.33 (37%) in r²SCAN+rVV10, 0.18 (21%) in optB88-vdW and 0.27 (30%) in RPBE. These are too few for a pass.", "A lower arrangement may exist. A fragment that is no step's reactant has seldom had such a start.", "Of 161 random states and tops on covered faces, a search twice as long from another seed found one lower by over 0.1 eV for 29 (18%), by 1.12 eV at most, and only a higher one for 25. It found one for 1 of the 2 that had none.", "In 14 random cases with no spin in the narrower cells, VASP's r²SCAN+rVV10 gave the saddles' heights over their two ends within 0.008 eV of this program's on average (1.0% of their mean size), and 0.04 eV at worst."], "search": "The learned potential PET-MAD relaxed 118 starts, and then 128 changes to the lowest. Some were set aside, as two spectators came within bonding distance (40 starts); one of the slab's atoms left its site (2 starts). Another learned potential relaxed the lowest again. DFT relaxed 3 of the proposed structures.", "reaction": "Cl(g) → Cl*", "its_energy_eV": {"covered": {"rev-vdW-DF2": -4.54, "r²SCAN+rVV10": -4.78, "optB88-vdW": -4.55, "RPBE": -4.17, "range": "0.61 eV, 14% of their mean size (0.24 eV without RPBE)", "signs": "agree"}, "clean": {"rev-vdW-DF2": -3.7, "r²SCAN+rVV10": -3.74, "optB88-vdW": -3.7, "RPBE": -3.33}}, "rise_from_the_clean_face_eV": {"rev-vdW-DF2": -0.84, "r²SCAN+rVV10": -1.04, "optB88-vdW": -0.85, "RPBE": -0.84, "range": "0.20 eV, 22% of their mean size (0.20 eV without RPBE)", "signs": "agree"}, "in_rev-vdW-DF2": {"bonded": "Cl to 2 Al", "bonded_on_the_clean_face": "Cl to 2 Al", "bonds_to_the_slab_Å": {"Cl1–Al(s)": [2.32, 2.38]}, "bader_charge_e": "not given, as its basins were doubtful", "work_function_eV": {"the_layer_alone": 3.93, "with_it": 3.86}, "wavenumbers_cm-1": "85 130 250", "to_the_nearest_spectators_Å": ["Cl1–C(l) 3.22", "Cl1–C(l) 3.68", "Cl1–C(l) 3.77"], "structure_Å": "Cl1 0.00 0.00 1.39; Al(s) 1.07 1.18 -0.38; Al(s) -1.37 -0.49 -0.42; C(l) 0.23 -0.18 -1.82; C(l) 0.12 2.77 -1.03; C(l) -2.74 0.81 -1.08"}, "notes_on_the_results": {"doubts": ["Cl*, with the layer, moves an atom of the slab by about 1.78 Å, so it doesn't simply lie on the face as that was cut."]}, "run_times": ["a search for a fragment's layers with the learned potential PET-MAD (108 atoms): 3,898 s on 16 vCPUs (AMD EPYC).", "anneals by molecular dynamics, and relaxations with a learned potential, and not DFT (96 atoms): 71 s on one shared H100.", "relaxations with a learned potential, and not DFT, 2 runs (96 to 97 atoms): 2 s each on one shared H100.", "rev-vdW-DF2 relaxation of a slab in our DFT code, 8 runs (96 to 97 atoms): 63 to 166 s each on 16 vCPUs (AMD EPYC, Intel Xeon).", "rev-vdW-DF2 single point on a slab in our DFT code, with a search for lower electronic states, 6 runs (96 to 97 atoms): 21 to 338 s each on 16 vCPUs (AMD EPYC, Intel Xeon).", "a search for a fragment's poses with the learned potential PET-MAD (85 atoms): 44 s on 16 vCPUs (AMD EPYC).", "a search for a fragment's poses among spectators with the learned potential PET-MAD (97 atoms): 1,307 s on 16 vCPUs (AMD EPYC).", "r²SCAN+rVV10 single point on a slab in our DFT code, with a search for lower electronic states, 3 runs (96 to 97 atoms): 126 to 292 s each on 16 vCPUs (AMD EPYC, Intel Xeon).", "optB88-vdW single point on a slab in our DFT code, with a search for lower electronic states, 3 runs (96 to 97 atoms): 36 to 72 s each on 16 vCPUs (AMD EPYC, Intel Xeon).", "RPBE single point on a slab in our DFT code, with a search for lower electronic states, 3 runs (96 to 97 atoms): 29 to 84 s each on 16 vCPUs (AMD EPYC, Intel Xeon).", "rev-vdW-DF2 force constants of an adsorbate by finite differences in our DFT code (97 atoms): 108 s on 16 vCPUs (AMD EPYC)."]}